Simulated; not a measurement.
{"formula": "YPdAu2", "space_group": "Fmmm", "property": "optical response and colour of a metal", "method": {"name": "r²SCAN", "program": "dft", "known_error": "In our tests on 21 metals, its reflectance near 633 nm missed the measured one by 4 percentage points in the median, but by 19 to 28 in copper, TiN and AuAl₂, and in an earlier test by 38 in VN."}, "notes": ["The spectrum is that of independent particles, without local fields or spin–orbit coupling. The free electrons' damping isn't calculated, but taken as 0.1 eV. The transitions between bands are smeared by 0.1 eV, and their lifetimes, which would smooth peaks and dips, are left out.", "A reflectance is a flat surface's at normal incidence, and the colour is that of its mirror reflection in daylight. They and ε are means over polarisations. The film is free-standing and has that mean ε, and the sunlight is AM1.5G. The sphere is far smaller than the wavelength, and a value for a range is a mean over photon energy. The dip is the lowest clear local minimum from 390 to 750 nm, and its place is only rough.", "r²SCAN puts the filled d bands of Au too high, so any transitions from them begin too low, in a true metal by some tenths of an eV.", "The lowest plasmon is taken as the first energy at which ε₁ rises through zero with an ε₂ under 2, or under 5 if that zero is sharp. The strongest peak of energy loss can lie far higher. Over 8 eV ε₁ often grazes zero, so the plasmon can be many eV wide, and another zero could have counted. Its energy hasn't been tested against measurement."], "values": {"unscreened_plasma_energy_of_free_electrons_eV": 5.23, "least_unscreened_plasma_energy_over_polarisations_eV": 4.77, "polarisation_of_plasmon_and_onset": "along b", "lowest_plasmon_eV": 10.33, "interband_onset_eV": null, "reflectance_percent": {"450 nm": 47, "550 nm": 45, "633 nm": 57, "650 nm": 58}, "permittivity_at_633_nm": {"ε1": -3.9, "ε2": 15}, "dip_in_reflectance": {"wavelength_nm": 520, "reflectance_percent": 42}, "interband_ε2": {"0.5 eV": 11, "0.75 eV": 21, "1 eV": 26, "1.25 eV": 19, "1.5 eV": 20, "2 eV": 14, "3 eV": 13, "5 eV": 7.0}, "plasmonic_quality_−ε1/ε2_at_633_nm": 0.25, "colour_CIELAB": {"L*": 75, "a*": 9, "b*": 1, "C*": 9}, "sunlight_absorbed_by_an_opaque_piece_percent": 44, "daylight_through_a_10_nm_film_percent": 34, "width_of_hyperbolic_range_eV": 0.0, "absorption_of_a_small_sphere_in_water_um2_per_um3": {"400 to 700 nm": 17, "700 to 1350 nm": 5.7}, "mean_interband_ε2_from_800_to_2500_nm": 20}, "structure": {"cell": {"a": 5.656, "b": 6.074, "c": 8.753}, "sites": [["Y", "4a", 0, 0, 0], ["Pd", "4b", 0, 0, 0.5], ["Au", "8f", 0.25, 0.25, 0.25]], "relaxed_in": "r²SCAN", "starting_structure": "a calculated one from the Alexandria database"}, "ground_state": {"method": "r²SCAN", "program": "dft", "energy_above_hull_meV_per_atom": 27, "magnetic_order": "none"}, "notes_on_the_results": {"notes": ["The free electrons' plasma energy is 5.23 eV (4.8 along a, 6.0 along b and 4.8 along c). The plasmon is given for light polarised along b, where the crystal conducts best. That polarisation's ε₁ first rises through zero at 2.39 eV, but with an ε₂ of 7.6 that is too damped to count as a plasmon. The lowest zero that is sharp, or has little loss, is the plasmon at 10.33 eV.", "Up to 8 eV, the mean ε₂ of the transitions between bands has local peaks of 26 at 1.0 eV, 21 at 1.7 eV and 14 at 2.6 eV. For light polarised along b, the ε₂ of the transitions between bands is already over 1 at 0.3 eV, the lowest energy that is looked at, so no onset is given. A clear window, in which it stays under 1 just above the plasmon, is looked for only where the plasmon lies under 5 eV.", "At 633 nm, by axis, ε is −6.7 + 26i along a, −9.8 + 9.3i along b and 4.8 + 11i along c. Depending on the polarisation, it reflects 63% along a, 68% along b and 39% along c, a contrast of 30 points by the unrounded values.", "Between 0.5 and 5 eV, a small sphere of it in water absorbs with its most prominent peak at 2.24 eV, where its cross-section for each volume is 20 μm² per μm³ and ε is −3.1 + 6.7i for the polarisation that absorbs most. By 5 eV that cross-section has risen further, to 68. The sphere's plasmon needs ε₁ near −3.5 and a small ε₂.", "From 2.49 eV to 4.65 eV, ε₁ is negative for one polarisation and positive for another, and that is the widest of several such stretches. But to count as hyperbolic it has to be larger in size than ε₂ in both, and no such range is 0.05 eV wide. Within that stretch it comes nearest at 2.76 eV, where ε is −4.0 + 16i along a, 0.27 + 11i along b and 8.6 + 14i along c."]}, "run_times": {"this_property": ["r²SCAN single point with independent-particle optics (4 atoms, 864 k-points, 68 bands, k·p interpolation between the k-points): 70 s on 4 vCPUs (Intel Xeon)."]}}